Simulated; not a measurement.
{"formula": "BiSbTe3", "space_group": "P2/m", "property": "a dopant's or impurity's charge states, levels and formation energy", "of": {"defect": "interstitial Ni"}, "series": ["Guests between the atoms in BiSbTe3 (P2/m)", "Ni between the atoms in different crystals"], "results": {"r²SCAN+rVV10": {"method": {"name": "r²SCAN+rVV10 supercell at one k-point, searched from several starting structures in PBEsol, corrected for its size, and set against HSE06's band edges, with the energies of the states that are stable or nearly so from a larger supercell of 100 atoms at four k-points", "program": "VASP 6.6.1 for the supercells and the alignment of the band edges, and our DFT code for the host's permittivities, gap in HSE06 and competing phases, with our own scripts for the search, the relaxations and the size correction", "known_error": "As it's run here, against 10 measured levels of interstitials (all in Si or Ge), this method was 0.08 eV off on average, or 7% of the gap (18% at worst), where guessing mid-gap is 27% off. Any that it didn't find in the gap (2) count as at its edge. That passed our mark. For impurities of all sorts it missed our pass mark in Ge, since it lacked over a fifth of the levels and it often mistook the change from one guest to another: 29 levels were 24% of the gap off on average, and mostly too high. The tests of the method as it's run here weren't blind: the calculation, and our rules for which values count, were refined after results on those cases had been seen, though nothing was fitted to them. Formation energies were checked only for 8 interstitial 3d metals in Si, and were 0.43 eV (16%) from measured ones on average, and mostly too low.", "formation_energies": "They are VASP's, all raised by 0.02 eV, which is our DFT code's difference from it on single points at a charge of 0, each with its own elements. That is because VASP's PAW files here are lighter."}, "values": {"host_band_gap_in_HSE06_eV": 0.6, "stable_charges": [2, 0], "further_charges_may_be_stable": true, "transition_levels": [{"charges": "+2/0", "above_valence_band_eV": 0.12, "below_conduction_band_eV": 0.49}], "formation_energy_with_fermi_level_at_valence_band_top_eV": {"+3": 1.4, "+2": 1.03, "+1": 1.4, "0": 1.26}, "formation_energy_with_fermi_level_in_mid_gap_eV": 1.26, "growth_for_these_energies": {"favours_the_defect": "most", "chemical_potentials_from_elements_at_0_K_eV": {"Ni": -0.5}, "in_equilibrium_with": ["solid Sb₂Te₃ from the Materials Project", "solid NiSb₂ from the Materials Project", "solid Ni₂SbTe₂ from the Materials Project"]}, "unpaired_electrons": {"+2": 2, "0": 0}}, "bader_charges": {"method": "Bader's partition of r²SCAN+rVV10's density in our DFT code, on VASP's structures and spins, in units of e. They are usually much smaller than formal charges.", "by_the_cell's_charge": {"+2": {"guest": 0.44, "nearest_neighbours": [{"element": "Te", "count": 6, "mean_charge": -0.38, "in_the_perfect_crystal": -0.38}]}, "0": {"guest": -0.04, "nearest_neighbours": [{"element": "Bi", "count": 1, "mean_charge": 0.75, "in_the_perfect_crystal": 0.77}, {"element": "Sb", "count": 2, "mean_charge": 0.56, "in_the_perfect_crystal": 0.6}, {"element": "Te", "count": 4, "mean_charge": -0.5, "in_the_perfect_crystal": -0.54}]}}}, "second_code": {"method": "Our DFT code repeated the stable states in r²SCAN+rVV10 as single points on VASP's structures and spins, with its own PAW files and its own energies of the elements. It then searched each for a lower electronic state, with the spin free and the atoms held. The structures, the band edges, any change in a larger supercell and any hydrogen-like estimate are taken from the first calculation, so those aren't checked.", "levels_above_valence_band": {"(+2/0)": {"VASP_eV": 0.12, "dft_eV": 0.14, "difference_as_percent_of_the_gap": 3.8}}, "formation_energy_from_the_elements_in_mid_gap": {"VASP_eV": 0.74, "dft_eV": 0.76, "difference_as_percent": 2.6}, "search_by_charge": {"+2": "It found no state more than 0.05 eV lower.", "0": "It found no state more than 0.05 eV lower."}}}, "HSE06": {"method": {"name": "HSE06 supercell at one k-point, with the atoms relaxed from where r²SCAN+rVV10 left them after a search in PBEsol, and corrected for its size, with r²SCAN+rVV10's changes of energy in a larger supercell of 100 atoms at four k-points", "program": "Our DFT code, after the semilocal runs in VASP 6.6.1, with our own scripts for the search, the relaxations and the size correction", "known_error": "As it's run here, against 9 measured levels of interstitials (all in Si or Ge), this method was 0.13 eV off on average, or 12% of the gap (28% at worst), where guessing mid-gap is 26% off. Any that it didn't find in the gap (2) count as at its edge. That missed our pass mark, since it lacked over a fifth of the levels. It gave no value for 1 more. For impurities of all sorts it missed our pass mark in Ge, since it lacked over a fifth of the levels and it often mistook the change from one guest to another: 30 levels were 24% of the gap off on average, and mostly too high. The tests of the method as it's run here weren't blind: the calculation, and our rules for which values count, were refined after results on those cases had been seen, though nothing was fitted to them."}, "values": {"host_band_gap_eV": 0.63, "stable_charges": [2, 1, 0], "further_charges_may_be_stable": true, "transition_levels": [{"charges": "+2/+1", "above_valence_band_eV": 0.27, "below_conduction_band_eV": 0.37}, {"charges": "+1/0", "above_valence_band_eV": 0.48, "below_conduction_band_eV": 0.16}], "capture_of_a_carrier": {"charge_before": 2, "captures": "electron", "zero_phonon_line_eV": 0.37, "relaxation_energy_eV": 0.08, "mean_phonon_energy_meV": null, "huang_rhys_factor": null, "classical_barrier_to_nonradiative_capture_eV": null, "emission_peak_if_radiative_eV": 0.28, "emission_width_at_300_K_eV": 0.15}}}, "DD-RSH-CAM": {"method": {"name": "DD-RSH-CAM supercell at one k-point, with the atoms relaxed from where r²SCAN+rVV10 left them after a search in PBEsol, and corrected for its size, with r²SCAN+rVV10's changes of energy in a larger supercell of 100 atoms at four k-points", "program": "Our DFT code, after the semilocal runs in VASP 6.6.1, with our own scripts for the search, the relaxations and the size correction", "known_error": "As it's run here, against 9 measured levels of interstitials (all in Si or Ge), this method was 0.23 eV off on average, or 20% of the gap (54% at worst), and mostly too high, where guessing mid-gap is 26% off. Any that it didn't find in the gap (2) count as at its edge. That missed our pass mark, since it lacked over a fifth of the levels. It gave no value for 1 more. For impurities of all sorts it missed our pass mark in Ge, since it lacked over a fifth of the levels and it often mistook the change from one guest to another: 30 levels were 23% of the gap off on average, and mostly too high. The tests of the method as it's run here weren't blind: the calculation, and our rules for which values count, were refined after results on those cases had been seen, though nothing was fitted to them."}, "values": {"host_band_gap_eV": 0.47, "stable_charges": null, "transition_levels": [{"charges": "+2/+1", "above_valence_band_eV": null, "below_conduction_band_eV": null}, {"charges": "+1/0", "above_valence_band_eV": null, "below_conduction_band_eV": null}]}}}, "formation_energy_from_the_elements_in_mid_gap": {"about": "The guest comes from its element at 0 K, and any atom that it replaces returns to its own, so no compound limits their chemical potentials. The Fermi level is in the middle of HSE06's gap, and each method has its own lowest charge there. The elements have r²SCAN's structures and magnetic orders in each method, but for weak moments and moves worth under 0.05 eV, and any change that r²SCAN found in a larger supercell is added in each. Unless it's noted otherwise, the r²SCAN and rev-vdW-DF2 values are VASP's, shifted by our DFT code's difference from it on single points in r²SCAN. The HSE06 value comes from the same code and supercells as its levels, with no dispersion forces. The rev-vdW-DF2 value comes from single points in VASP on r²SCAN's structures and spins, at each charge within 0.5 eV of the lowest in r²SCAN. HSE06's and rev-vdW-DF2's formation energies haven't been checked against measurements. The charge in mid-gap is 0 in r²SCAN+rVV10, +1 in HSE06, 0 in rev-vdW-DF2. HSE06's value rests on elemental Ni, and a hybrid is poorly suited to a magnetic metal.", "r²SCAN+rVV10": {"program": "VASP, shifted towards our DFT code", "charge": 0, "energy_eV": 0.76}, "HSE06": {"program": "our DFT code", "charge": 1, "energy_eV": 0.41, "by_charge_with_fermi_level_at_valence_band_top_eV": {"+2": -0.17, "+1": 0.1, "0": 0.57}}, "rev-vdW-DF2": {"program": "VASP, shifted towards our DFT code", "charge": 0, "energy_eV": 0.59}, "agreement": {"on_the_sign": "they agree", "spread_eV": 0.35, "spread_as_percent_of_the_mean_size": 60}}, "explaining_quantities": {"about": "These are for the first supercell, and the charges that came out stable, except those whose energy is only an estimate. Each functional relaxes from the last one's structure, and stops once it's predicted to gain under 8 meV more (16 in r²SCAN, after its first step), so distances may be a few hundredths of an Å off its own minimum, or still the last one's. One k-point can split bonds that should be equal, by as much as 6% for a soft centre in a narrow gap, and so a splitting of that size doesn't show a real distortion. A guest's move off its site may be false too. Orbitals are Kohn–Sham ones at the supercell's one k-point, which misses the band edges, and count from that functional's own valence-band top with no correction for the cell's charge, so they aren't transition levels. The nearest atoms needn't all be bonded.", "host_band_edges_on_r²SCAN+rVV10's_structure_with_the_mean_potentials_aligned": {"r²SCAN+rVV10": {"valence_band_top_eV": 0.0, "conduction_band_bottom_eV": 0.44}, "HSE06": {"valence_band_top_eV": -0.16, "conduction_band_bottom_eV": 0.44}}, "host_static_permittivity_in_r²SCAN_principal_values": [27.1, 157.0, 159.9], "r²SCAN+rVV10": {"moments_and_shares": "within VASP's atomic spheres", "by_charge": {"+2": {"nearest_atoms_Å": {"Te": [2.74, 2.74, 2.77, 2.78, 2.78, 2.83], "Sb": [3.4, 3.42]}, "largest_move_of_a_host_atom_Å": 0.21, "the_cell's_moment_μB": 2, "moment_on_the_guest_μB": 1.12, "highest_filled_orbital": {"eV": -0.22, "percent_on_the_guest": 3}, "lowest_empty_orbital": {"eV": 0.16, "percent_on_the_guest": 50}}, "0": {"no_atom_moved_in_this_functional": true, "nearest_atoms_Å": {"Sb": [2.57, 2.7], "Te": [2.59, 2.61, 2.71, 2.79], "Bi": [2.96]}, "largest_move_of_a_host_atom_Å": 0.13, "the_cell's_moment_μB": 0, "highest_filled_orbital": {"eV": -0.18, "percent_on_the_guest": 14}, "lowest_empty_orbital": {"eV": 0.65, "percent_on_the_guest": 5}}}}, "HSE06": {"moments_and_shares": "Hirshfeld's and Voronoi's, in our DFT code", "by_charge": {"+2": {"nearest_atoms_Å": {"Te": [2.77, 2.77, 2.8, 2.81, 2.82, 2.85], "Sb": [3.41, 3.42]}, "largest_move_of_a_host_atom_Å": 0.2, "the_cell's_moment_μB": 2, "moment_on_the_guest_μB": 1.38, "highest_filled_orbital": {"eV": -0.21, "percent_on_the_guest": 1}, "lowest_empty_orbital": {"eV": 0.7, "percent_on_the_guest": 35}}, "+1": {"nearest_atoms_Å": {"Te": [2.61, 2.66, 2.67, 2.94], "Sb": [2.7, 2.88], "Bi": [3.07]}, "largest_move_of_a_host_atom_Å": 0.39, "the_cell's_moment_μB": 1, "moment_on_the_guest_μB": 0.87, "highest_filled_orbital": {"eV": -0.2, "percent_on_the_guest": 2}, "lowest_empty_orbital": {"eV": 0.92, "percent_on_the_guest": 2}}, "0": {"nearest_atoms_Å": {"Sb": [2.55, 2.69], "Te": [2.58, 2.6, 2.72, 2.81], "Bi": [2.95]}, "largest_move_of_a_host_atom_Å": 0.12, "the_cell's_moment_μB": 0, "highest_filled_orbital": {"eV": -0.17, "percent_on_the_guest": 6}, "lowest_empty_orbital": {"eV": 0.92, "percent_on_the_guest": 2}}}}, "DD-RSH-CAM": {"moments_and_shares": "Hirshfeld's and Voronoi's, in our DFT code", "by_charge": {"+2": {"is_settled": false, "nearest_atoms_Å": {"Te": [2.83, 2.83, 2.85, 2.86, 2.87, 2.9], "Sb": [3.42, 3.43]}, "largest_move_of_a_host_atom_Å": 0.23, "the_cell's_moment_μB": 2, "moment_on_the_guest_μB": 1.77, "highest_filled_orbital": {"eV": -0.25, "percent_on_the_guest": 1}, "lowest_empty_orbital": {"eV": 0.71, "percent_on_the_guest": 2}}}}}, "structure": {"host": {"relaxed_in": "r²SCAN+rVV10", "relaxed_by": "our DFT code", "cell": {"a": 7.526, "b": 4.339, "c": 10.692, "beta": 103.61}, "sites": [["Bi", "2m", 0.3967, 0, 0.1951], ["Sb", "2n", 0.1013, 0.5, 0.8084], ["Te", "1a", 0, 0, 0], ["Te", "1e", 0.5, 0.5, 0], ["Te", "2m", 0.2064, 0, 0.646], ["Te", "2n", 0.2771, 0.5, 0.3604]], "starting_structure": "an ordered model of a disordered alloy, made by putting other elements into a structure from the Materials Project or the Crystallography Open Database and relaxing it with the learned potential PET-OMat"}, "defect_in_r²SCAN+rVV10": {"supercell_vectors_Å": [[-7.526, 8.678, 0.004], [5.016, 4.339, 10.388], [2.51, 8.678, -10.393]], "the_16_nearest_atoms_from_the_guest_by_charge_Å": {"+2": [["Te", 1.09, -2.02, 1.51], ["Te", -1.12, 1.99, -1.52], ["Te", 2.35, -0.01, -1.47], ["Te", 1.08, 2.05, 1.54], ["Te", -2.38, -0.02, 1.45], ["Te", -1.13, -2.08, -1.55], ["Sb", -0.03, 0.0, 3.4], ["Sb", 0.0, -0.03, -3.42], ["Te", 2.47, 4.35, -1.41], ["Te", -2.51, 4.35, 1.42], ["Te", 2.49, -4.38, -1.44], ["Te", -2.5, -4.39, 1.39], ["Te", 5.07, -0.03, 1.39], ["Te", -5.1, 0.0, -1.43], ["Bi", 3.75, -2.14, 3.15], ["Bi", 3.81, 2.1, 3.12]], "0": [["Sb", 1.13, -2.12, 0.91], ["Te", 2.32, 0.07, -1.16], ["Te", -0.11, 0.09, 2.61], ["Sb", 1.12, 2.27, 0.93], ["Te", -1.45, -2.0, -1.11], ["Te", -1.41, 2.15, -1.09], ["Bi", -2.78, 0.11, 1.0], ["Bi", -0.17, 0.06, -3.26], ["Bi", 4.83, 0.1, 0.95], ["Te", 3.62, -2.08, 2.71], ["Te", 2.34, -4.27, -1.14], ["Te", -0.17, -4.28, 2.63], ["Te", 3.61, 2.26, 2.71], ["Bi", -2.72, -4.2, 0.94], ["Te", -0.1, 4.44, 2.6], ["Te", 2.33, 4.45, -1.14]]}}}, "notes": {"on all the methods": ["Charges from +4 to 0 were calculated, in a supercell of 50 atoms whose images lie 11.5 Å apart. There, at one mean-value k-point, away from Γ, VASP relaxed 169 defect structures with PBEsol, and then, with r²SCAN+rVV10, the best at each charge that the defect held. A relaxation stops, often at its first step in the second functional, once it is predicted to gain under 4 meV more in the first or 8 meV in the second (16 after its first step), and that gain is counted. One that runs out of steps may have up to 50 meV left. The size correction (after Kumagai and Oba) uses a static permittivity of 27 to 160 by axis. Across a direct gap of only 0.47 eV that permittivity may be too large, and so the correction too small. It may also be unconverged. Of the structures in PBEsol, 96 began from random places, at charges of +4, +3, +2, +1 and 0, and 16 of these came to no usable end. An earlier best structure at each such charge was also relaxed further in PBEsol, towards a tolerance of 0.2 meV. Where PBEsol left other forms near the best there, the lowest few were relaxed in r²SCAN+rVV10 too. Last, seven in PBEsol began from the best structure of a nearby charge. That stage, with its finds carried to nearby charges, lowered the first supercell's own state by 0.50 eV at +4, 0.71 eV at +3 and 0.12 eV at +2. Since the first supercell's size can decide between close structures, three more of them, at charges of +2 and 0, were relaxed in r²SCAN+rVV10 in a larger one too. No clearly lower state came of that.", "Only its likeliest places and some random ones were calculated, so a lower one may have been missed.", "A guest that takes a host atom's site, and leaves that atom between the others, can count as this defect too, but the search often misses such forms. The values aren't compared with those of the two as separate defects, which may cost less.", "Only the nearest neighbours are listed, so longer bonds may be left out.", "Every value leaves out spin–orbit coupling, which in r²SCAN+rVV10 narrows the host's gap by 0.35 eV (78%).", "The host was relaxed with its symmetry kept. On a coarser k-mesh that both codes took, VASP's gap with the supercell's PAW files differs from our DFT code's in HSE06 by −0.069 eV (−11.4%), and in DD-RSH-CAM by −0.055 eV (−11.9%). The conduction-band bottom is set by our DFT code's gap, so depths below it from VASP's cells would change by as much against VASP's own.", "DD-RSH-CAM's share of exact exchange comes from the electronic permittivity in r²SCAN, and wasn't made self-consistent. Fitted to the screening in the random-phase approximation on r²SCAN's bands, its inverse range is 1.17 Å⁻¹.", "Spin–orbit coupling closes the host's gap in r²SCAN, or nearly does, and may invert its bands, so that gap's change may understate how far the edges move.", "The search can still miss a lower structure. In 91 settled defects of a random sample, twelve further random starting structures at each charge that they held lowered the least energy at some Fermi level by over 0.1 eV in 11, in r²SCAN's first supercell. The median of those falls was 0.4 eV (17% of the gap), and the largest 1.9 eV. Counting unstable charges too, 27 of 424 states fell by over 0.1 eV. This record's search had one more round than was tested there, and how often that still misses a structure wasn't measured.", "At a charge of +2, the search's last stage replaced its earlier state, for a gain of under 0.5 eV. That earlier state could still be the lower in a larger supercell or a hybrid.", "To scale any error here, 0.1 eV is 17% of this crystal's gap in HSE06. The tests and other runs of ours that the methods' notes cite mostly used earlier builds of the programs."], "on r²SCAN+rVV10": ["Aligned by the mean electrostatic potential, HSE06's valence-band top lies 0.16 eV below r²SCAN+rVV10's, and its conduction-band bottom 0.01 eV above r²SCAN+rVV10's, whose gap is 0.44 eV with the supercell's settings. Unless it is said below, a deep level stays put while those edges move, so its depth changes by that edge's shift.", "With r²SCAN+rVV10, VASP also relaxed the states that are stable or nearly so in a larger supercell, of 100 atoms whose images lie 15.1 Å apart, and corrected them likewise. That changed their energies by +0.26 eV at +3, +0.07 eV at +2, +0.12 eV at +1 and +0.02 eV at 0. In that cell they and the perfect crystal were last relaxed with four k-points in place of one, which by itself changed their energies by up to 0.03 eV, except that a state with a trapped or a widely spread carrier kept one, and takes that change from a state without it. The results include those changes, while the structures and the relaxation that follows a capture are the first cell's. Any other charge takes the change of the nearest one that was repeated. Counting from the valence-band top, the first cell alone gave (+2/0) at 0.14 eV.", "The level (+2/0) takes more than one electron at once (negative U), and there the charge +1 lies 0.26 eV higher.", "At a charge of +2, with two unpaired electrons and 67% of the atoms' spin on one Ni, it has 6 Te at 2.74 to 2.83 Å. At a charge of 0, it has 2 Sb at 2.57 to 2.70 Å, 4 Te at 2.59 to 2.79 Å and 1 Bi at 2.96 Å.", "These energies put the crystal 2 meV per atom above its competing phases of other formulas, which is within the functional's error, so it is taken as level with them, which narrows the chemical potentials' range or fixes them. From its element at 0 K, whatever else that would form, it costs 0.50 eV less.", "The following capture's numbers are only for information, and aren't settled, since a carrier has a wide orbital, which so small a cell confines. At a charge of +1 the defect can capture a hole from the valence-band top, which frees 0.37 eV. Its luminescence isn't settled, since with the atoms held the charge of +2 didn't stay on the defect. The atoms then rearrange, by 35.9 amu^½ Å in mass-weighted distance. An atom moves by 1.5 Å or more, even to the nearest copy of the final structure. Any error in HSE06's gap passes into these energies. This capture is at the level (+2/+1), 0.37 eV above the valence-band top and 0.23 eV below the conduction-band bottom. That isn't among the levels above, since the state at a charge of +1 misses being stable by 0.26 eV where it comes nearest. In that state, with one unpaired electron and 54% of the atoms' spin on one Ni, it has 2 Sb at 2.54 to 2.80 Å, 4 Te at 2.57 to 2.97 Å and 1 Bi at 3.07 Å.", "Where Ni has a partly filled d or f shell, its levels are less sure, since r²SCAN misplaces such a shell. No run was made at a negative charge, since the search stops where PBEsol shows no level of the defect's own for more electrons, so such a state isn't ruled out. That near the valence-band top, and at so high a charge, (+2/0) may not lie in the gap at all, given the error of the correction for the cell's size.", "At a charge of +4 and +3, where it isn't stable, the last carriers may be the band's own, which only so small a cell holds near the defect. The level (+2/0) lies inside r²SCAN's own valence band, and would leave the gap if it moved with that edge to HSE06's.", "The chemical potentials rest on energies at 0 K in r²SCAN+rVV10, by our DFT code, of the elements, the host and any competing phases, each relaxed within its symmetry and searched for lower magnetic states in small cells. Those phases were picked from lists of known and predicted crystals by earlier calculations and learned potentials' estimates, so one may have been missed. Unmeasured cells that seem to be only the host with a little of the guest weren't counted."], "on HSE06": ["Our DFT code then relaxed the perfect cell and seven of the defect's structures in HSE06, on the same lattice but without dispersion forces. The perfect cell's atoms moved by up to 0.05 Å, which gained 0.05 eV, and the defect's structures were given the same moves beforehand. The valence-band top and the gap of 0.63 eV are HSE06's by our DFT code for the crystal's own cell, whose atoms were relaxed likewise, but on a k-mesh and with its symmetry kept. That widened the gap by 0.03 eV.", "At each structure's end our DFT code searched for a lower electronic state, with the net spin free. The atoms were held in that search, so it can miss a state that is lower only once they have moved. For the states that count it found none more than 0.03 eV lower.", "With r²SCAN+rVV10, VASP also relaxed the states that are stable or nearly so in a larger supercell, of 100 atoms whose images lie 15.1 Å apart, and corrected them likewise. That changed their energies by +0.26 eV at +3, +0.07 eV at +2, +0.12 eV at +1 and +0.02 eV at 0. In that cell they and the perfect crystal were last relaxed with four k-points in place of one, which by itself changed their energies by up to 0.03 eV, except that a state with a trapped or a widely spread carrier kept one, and takes that change from a state without it. HSE06 wasn't run in that cell, and its energies at those charges are given the same changes. Any other charge takes the change of the nearest one that was repeated.", "As the Fermi level rises through the gap, the defect's charge goes from +2 to +1, then 0. (+2/+1) lies 0.27 eV above the valence-band top and 0.37 eV below the conduction-band bottom. (+1/0) lies 0.48 eV above the valence-band top and 0.16 eV below the conduction-band bottom. No negative state was found to be stable in the gap.", "Counting from the valence-band top, the study from r²SCAN+rVV10's energies, in HSE06's gap of 0.60 eV on r²SCAN's structure, has (+2/0) at 0.11 eV.", "At a charge of +2, with two unpaired electrons and 69% of the atoms' spin on one Ni, it has 6 Te at 2.77 to 2.85 Å. At a charge of +1, with one unpaired electron and 78% of the atoms' spin on one Ni, it has 4 Te at 2.61 to 2.94 Å, 2 Sb at 2.70 to 2.88 Å and 1 Bi at 3.07 Å. At a charge of 0, it has 2 Sb at 2.55 to 2.69 Å, 4 Te at 2.58 to 2.81 Å and 1 Bi at 2.95 Å.", "In HSE06 some of the charge is in a band at a charge of +4 and +3, so those are left out.", "The defect's own relaxation in HSE06 gained 0.02 eV at +2, 0.14 eV at +1 and 0.01 eV at 0.", "At a charge of +2 the defect can capture an electron from the conduction-band bottom, which frees 0.37 eV. The atoms then rearrange, by 36.7 amu^½ Å in mass-weighted distance, and give 0.08 eV to phonons, so the emission peaks at 0.28 eV. An atom moves by 1.5 Å or more, even to the nearest copy of the final structure. They relax too little within the cell for the phonons' energy to be told from noise, but by a classical estimate the band is 0.15 eV wide at half its height at 300 K. As it came, that energy is 12 meV, for a Huang–Rhys factor of 6.9, which is only for information. Any error in HSE06's gap passes into these energies. One pair of parabolas doesn't describe so long a move, so the phonons' energy, the Huang–Rhys factor and the barrier can't be trusted. This isn't the light of a transition within Ni's own d or f shells, which wasn't calculated. With so little relaxation the barrier can't be told from noise either. This hybrid's light, as it's calculated here, wasn't checked against measurement. This capture's relaxation rests on one k-point in the first supercell, and has no usable check on more. ", "Where Ni has a partly filled d or f shell, its levels are less sure, since its starting structures and spins come from semilocal functionals, and a hybrid too can misplace such a shell. No run was made at a negative charge, since the search stops where PBEsol shows no level of the defect's own for more electrons, so such a state isn't ruled out. That near the valence-band top, and at so high a charge, (+2/+1) may not lie in the gap at all, given the error of the correction for the cell's size.", "The charge +1 is stable by only 0.10 eV, which is within this method's error, so it may not be stable at all."], "on DD-RSH-CAM": ["Our DFT code then relaxed the perfect cell and seven of the defect's structures in DD-RSH-CAM, on the same lattice but without dispersion forces. The perfect cell's atoms moved by up to 0.02 Å, which gained 0.00 eV, and the defect's structures were given the same moves beforehand. The valence-band top and the gap of 0.47 eV are DD-RSH-CAM's by our DFT code for the crystal's own cell, whose atoms were relaxed likewise, but on a k-mesh and with its symmetry kept. That widened the gap by 0.01 eV. DD-RSH-CAM's share of exact exchange falls from 100% at short range to 3% at long range, which is the inverse of the crystal's electronic permittivity, and is half way between at 0.4 Å.", "At each structure's end our DFT code searched for a lower electronic state, with the net spin free. The atoms were held in that search, so it can miss a state that is lower only once they have moved. At a charge of 0 it found a state 0.89 eV lower, with a net moment of 0.0 μB, which isn't counted, since a carrier is in a band or a wide orbital there, which gains too much by exchange with itself in so small a cell.", "With r²SCAN+rVV10, VASP also relaxed the states that are stable or nearly so in a larger supercell, of 100 atoms whose images lie 15.1 Å apart, and corrected them likewise. That changed their energies by +0.26 eV at +3, +0.07 eV at +2, +0.12 eV at +1 and +0.02 eV at 0. In that cell they and the perfect crystal were last relaxed with four k-points in place of one, which by itself changed their energies by up to 0.03 eV, except that a state with a trapped or a widely spread carrier kept one, and takes that change from a state without it. DD-RSH-CAM wasn't run in that cell, and its energies at those charges are given the same changes. Any other charge takes the change of the nearest one that was repeated.", "As the Fermi level rises through the gap, the defect's charge seems to go from +2 to +1, then 0. (+2/+1) isn't settled: at a charge of +1, a further electron may well be held like the one before it, but this method can't show by how much. (+1/0) isn't settled: at a charge of +1, a further electron may well be held like the one before it, but this method can't show by how much. It isn't known whether the defect can turn negative.", "Counting from the valence-band top, the study from r²SCAN+rVV10's energies, in HSE06's gap of 0.6 eV, has (+2/0) at 0.11 eV. That puts (+2/0) 0.49 eV below HSE06's conduction-band bottom.", "At a charge of +2, with two unpaired electrons and 89% of the atoms' spin on one Ni, it has 6 Te at 2.83 to 2.90 Å and 2 Sb at 3.43 Å.", "In DD-RSH-CAM some of the charge is in a band at a charge of +4 and +3, so those are left out.", "The defect's own relaxation in DD-RSH-CAM gained 0.12 eV at +2, 0.26 eV at +1 and 0.01 eV at 0.", "Where Ni has a partly filled d or f shell, its levels are less sure, since its starting structures and spins come from semilocal functionals, and a hybrid too can misplace such a shell.", "These further numbers aren't settled. By DD-RSH-CAM's own states, at +4, +3, +2, +1 and 0, (+2/+1) lies 0.68 eV inside the conduction band, and (+1/0) lies 1.28 eV inside the conduction band."]}, "run_times": ["HSE06 single point, with a search for lower states, in our DFT code, 2 runs (50 to 51 atoms): 312 to 840 s each on 8 vCPUs (AMD EPYC).", "HSE06 relaxation, with a search for lower states, in our DFT code, 9 runs (50 to 51 atoms): 275 to 6,216 s each on 8 vCPUs (AMD EPYC, Intel Xeon).", "HSE06 band edges of the host in our DFT code, 2 runs (10 atoms): 15 to 25 s each on 16 vCPUs (Intel Xeon).", "HSE06 relaxation of the host's own cell in our DFT code (10 atoms): 47 s on 8 vCPUs (AMD EPYC).", "DD-RSH-CAM single point, with a search for lower states, in our DFT code (50 atoms): 811 s on 8 vCPUs (Intel Xeon).", "DD-RSH-CAM relaxation, with a search for lower states, in our DFT code, 8 runs (50 to 51 atoms): 355 to 10,825 s each on 8 vCPUs (AMD EPYC, Intel Xeon).", "DD-RSH-CAM band edges of the host in our DFT code, 2 runs (10 atoms): 16 to 29 s each on 16 vCPUs (Intel Xeon).", "DD-RSH-CAM relaxation of the host's own cell in our DFT code (10 atoms): 58 s on 8 vCPUs (AMD EPYC).", "HSE06 single point of a reference in our DFT code (1 atoms): 94 s on 8 vCPUs (AMD EPYC).", "r²SCAN+rVV10 single point, with a search for lower states, in our DFT code, 3 runs (50 to 51 atoms): 115 to 153 s each on 8 vCPUs (AMD EPYC, Intel Xeon).", "r²SCAN+rVV10 single point of a reference in our DFT code (1 atoms): 5 s on 8 vCPUs (AMD EPYC)."]}